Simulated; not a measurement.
{"formula": "Mg6Rh5Ga", "space_group": "Immm", "property": "optical response and colour of a metal", "method": {"name": "r²SCAN", "program": "dft", "known_error": "In our tests on 21 metals, its reflectance near 633 nm missed the measured one by 4 percentage points in the median, but by 19 to 28 in copper, TiN and AuAl₂, and in an earlier test by 38 in VN."}, "notes": ["The spectrum is that of independent particles, without local fields or spin–orbit coupling. The free electrons' damping isn't calculated, but taken as 0.1 eV. The transitions between bands are smeared by 0.1 eV, and their lifetimes, which would smooth peaks and dips, are left out.", "A reflectance is a flat surface's at normal incidence, and the colour is that of its mirror reflection in daylight. They and ε are means over polarisations. The film is free-standing and has that mean ε, and the sunlight is AM1.5G. The sphere is far smaller than the wavelength, and a value for a range is a mean over photon energy.", "The lowest plasmon is taken as the first energy at which ε₁ rises through zero with an ε₂ under 2, or under 5 if that zero is sharp. The strongest peak of energy loss can lie far higher. Over 8 eV ε₁ often grazes zero, so the plasmon can be many eV wide, and another zero could have counted. Its energy hasn't been tested against measurement."], "values": {"unscreened_plasma_energy_of_free_electrons_eV": 4.36, "least_unscreened_plasma_energy_over_polarisations_eV": 3.94, "polarisation_of_plasmon_and_onset": "along a", "lowest_plasmon_eV": 14.96, "interband_onset_eV": null, "reflectance_percent": {"450 nm": 54, "550 nm": 65, "633 nm": 67, "650 nm": 67}, "permittivity_at_633_nm": {"ε1": -12, "ε2": 19}, "interband_ε2": {"0.5 eV": 69, "0.75 eV": 42, "1 eV": 36, "1.25 eV": 39, "1.5 eV": 30, "2 eV": 18, "3 eV": 7.9, "5 eV": 5.6}, "plasmonic_quality_−ε1/ε2_at_633_nm": 0.6, "colour_CIELAB": {"L*": 85, "a*": -2, "b*": 9, "C*": 9}, "sunlight_absorbed_by_an_opaque_piece_percent": 35, "daylight_through_a_10_nm_film_percent": 28, "width_of_hyperbolic_range_eV": 0.0, "absorption_of_a_small_sphere_in_water_um2_per_um3": {"400 to 700 nm": 23, "700 to 1350 nm": 4.3}, "mean_interband_ε2_from_800_to_2500_nm": 41}, "structure": {"cell": {"a": 4.349, "b": 6.411, "c": 12.954}, "sites": [["Mg", "4g", 0, 0.2257, 0], ["Mg", "8l", 0, 0.2622, 0.3269], ["Rh", "2b", 0, 0.5, 0.5], ["Rh", "4i", 0, 0, 0.1695], ["Rh", "4j", 0.5, 0, 0.3491], ["Ga", "2c", 0.5, 0.5, 0]], "relaxed_in": "r²SCAN", "starting_structure": "a calculated one from the Alexandria database"}, "ground_state": {"method": "r²SCAN", "program": "dft", "energy_above_hull_meV_per_atom": 47, "magnetic_order": "none"}, "notes_on_the_results": {"notes": ["The free electrons' plasma energy is 4.36 eV (4.8 along a, 3.9 along b and 4.3 along c). The plasmon is given for light polarised along a, where the crystal conducts best. That polarisation's ε₁ first rises through zero at 3.76 eV, but with an ε₂ of 6.7 that is too damped to count as a plasmon. The lowest zero that is sharp, or has little loss, is the plasmon at 14.96 eV.", "Up to 8 eV, the mean ε₂ of the transitions between bands has a local peak of 9.4 at 4.4 eV. For light polarised along a, the ε₂ of the transitions between bands is already over 1 at 0.3 eV, the lowest energy that is looked at, so no onset is given. A clear window, in which it stays under 1 just above the plasmon, is looked for only where the plasmon lies under 5 eV.", "At 633 nm, depending on the polarisation, it reflects 66% along a, 71% along b and 65% along c, a contrast of 6 points.", "The absorption of a small sphere of it in water has no strong, clear peak between 0.5 and 5 eV, but rises to 95 μm² per μm³ by 5 eV. The sphere's plasmon needs ε₁ near −3.5 and a small ε₂.", "From 6.47 eV to 7.03 eV, ε₁ is negative for one polarisation and positive for another, and that is the widest of several such stretches. But to count as hyperbolic it has to be larger in size than ε₂ in both, and no such range is 0.05 eV wide. Within that stretch it comes nearest at 6.59 eV, where ε is −0.22 + 3.3i along a, 0.22 + 3.1i along b and −0.21 + 3.2i along c."]}, "run_times": {"this_property": ["r²SCAN single point with independent-particle optics (12 atoms, 320 k-points, 160-point k-mesh for the optics, 162 bands, k·p interpolation between the k-points): 2.2 min on 4 vCPUs (AMD EPYC)."]}}